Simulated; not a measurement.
{"property": "capture of carriers at a defect's level", "host": "4H-SiC", "formula": "SiC", "space_group": "P6_3mc", "defect": "Be on a site of Si next to an interstitial F", "symbol": "Be_Si–F_i", "level": "(+1/0)", "lies_on": "the hexagonal site of Si", "method": "Every value is calculated by DFT, and not measured, in our plane-wave PAW DFT code. Each is under its method's name: the screened hybrid HSE06; DD-r²SCAN, which is r²SCAN with a share of 1/ε∞ = 0.151 of unscreened exact exchange; the middle-range hybrid HISS; or plain r²SCAN, whose gap is too narrow. The cell has 160 sites, on r²SCAN's lattice, with a shifted 2×2×2 k-mesh and smooth cutoffs centred on 510 eV (HSE06 and HISS) and 570 eV (DD-r²SCAN and r²SCAN). Each charge's start came from a search of many sites, shapes and spins in r²SCAN and HSE06, on an earlier build. HSE06 relaxed those starts. To find two states that a downhill path joins, one charge's structure is then given the other charge and relaxed. Each method relaxed both states at those spins, and followed each along the line through the minima, with closed shells kept unpolarised. Lower electronic states were searched for at both minima's structures, and not at the other points. The points take a looser SCF tolerance than the default, which moved a test's energy by under 0.2 meV. Where the carrier leaves its orbital on the defect, the difference of the two curves is extended as a straight line. Levels have Kumagai and Oba's correction (Phys. Rev. B 89, 195205), and count from that method's own band edges. The ions beyond the cell are added, as a second vibration that a point charge displaces, to the relaxation energies, Huang–Rhys factors, light, barriers and cross-sections. Cross-sections follow Alkauskas, Yan and Van de Walle (Phys. Rev. B 90, 075202), on each method's anharmonic curves. All take HSE06's electron–phonon coupling with the bands within 26 meV of the edge, uncorrected for the cell's charge, and a point charge's Sommerfeld factor at HSE06's harmonic mean mass. That analysis is by our own code. There is no spin–orbit coupling, dispersion term, vibrational entropy or narrowing of the gap by vibrations.", "lab_check": {"result": "This kind missed most of the marks that were set before it was compared with measurements. Only its levels passed. The figures are HSE06's, mostly for Si, Ge and GaN, and no gate oxide or silicon nitride was checked.", "levels": "Passed in HSE06 and DD-r²SCAN, and missed in the other two. 55 of 57 were found, and missed by 0.13 eV on average (10% of the gap), and by up to 0.67. DD-r²SCAN's missed by 0.13, HISS's by 0.18 and r²SCAN's by 0.28. Differences within a host missed by 0.14 eV, which is 90% of their mean size, though those over 0.2 eV had the right sign in 93% of pairs. The only three in oxides (Ga₂O₃ and ZnO) were all about 0.4 eV too shallow (34 to 71% of their depth). HSE06's gaps of GaN and AlN are 8% too narrow, and the other hybrids' 5 to 16% too wide. Oxides' gaps may be further off.", "relaxation_energies": "Missed. 20 were too large by 0.17 eV on average (53% of the measured mean), as an offset and not a factor, and the other hybrids' were larger still. In GaN about 0.07 eV of that comes from how the measured ones are defined. Changes within a host were good to 28%, and those over 0.1 eV had the right sign in 96% of pairs. Ten phonon energies were 37% too low, largely as they leave out the ions beyond the cell.", "light": "Missed. All 16 energies were too low, by 0.45 eV on average (17%; DD-r²SCAN's missed by 12% and HISS's by 11%) and by up to 1.3 in ZnO, though changes over 0.2 eV within a host all had the right sign. Ten widths in GaN were within 11% on average, but their order was unreliable.", "cross_sections": "Missed badly. 30 of 44 got a value. The 16 that release under three times their relaxation energy were off by a median factor of 10, and by up to 10⁵. The other 14 were off by a median factor of about 6,000, and by up to 10¹⁰ or more, nearly all too low, as were all 7 at attractive centres.", "barriers": "Missed. The cross-sections' own had a value for only 11, which missed by 0.02 eV on average, or as much as their size. Of the 16 classical barriers on the curves, 8 were under 0.1 eV, and the rest were 0.12 to 2.3 eV. So a high barrier or a small cross-section here doesn't show that the real capture is slow."}, "known_error": "A random sample, of 69 levels of 25 defects, was repeated in HSE06 in a cell about twice as large, at one k-point. In gaps over 2 eV the levels moved by 0.3% of the gap on average, the relaxation energies by 1.5% of their mean and the barriers by 5% of theirs. In narrower gaps those were 1.3%, 7% and 27%, the last mostly in a few cases. Cross-sections typically moved under twofold, but at worst by over 10⁵ (in Ge). By the later, fuller set of those repeats, about one in nine distances between the minima, and one in seven Huang–Rhys factors, moved by 10% or more. Searching 26 crossings in all coordinates changed their barriers by about 20% of their mean, and lowered 5 by over 0.1 eV. In a small cell, VASP's HSE06 repeated 172 sums of the two relaxation energies to 0.3% of their mean in the wider gaps, and to 0.5% in the narrower. In one more it ended in another electronic state, and was 55% higher. A barrier that rests on an extended curve is rough. Searching 61 defects again, with three times the random moves, found a lower state at 7 of their 183 stable charges (4%).", "definitions": "Q is the mass-weighted distance along the straight line from the higher charge's minimum (x = 0) to the lower's (x = 1). A charge's relaxation energy is its energy at the other's structure above its own minimum. Its phonon energy is from the cell's curvature along Q about that minimum, and its Huang–Rhys factor counts the phonons in its relaxation. A barrier on the curves is the least classical energy at which the two states meet, with the carrier at its band's edge. Tunnelling or a crossing off the line can make a real activation energy far lower, and a repulsive centre's field adds to it. Marcus's is (released − λ)²/4λ, for the mean relaxation energy λ, where the two are within twofold. A capture is inverted if it releases more than the final charge's relaxation energy. Light's energies are vertical ones, between the level and that band's edge. They're given where they lie in the gap and both charges keep the carrier on the defect, and don't show that it glows. A width is at half height, for a Gaussian. It takes one vibration along the line for all those in the cell, and so is narrower than they would give wherever soft and stiff ones both take part. A cross-section is for direct capture by many phonons alone, into one final structure, and is the coefficient over √(3kT/m), with the density-of-states mass. It leaves out capture through excited or hydrogen-like states, other vibrations, Auger capture and light, so a real one can be far larger. The carrier is taken to be in its band, though many oxides trap holes by themselves. A host's atom between the sites, with an empty site beside it, has sometimes just swung aside by about 1 Å, with its bonds whole. A small v is a vacancy.", "notes_with_values_in_HSE06_unless_they_name_another_method": ["Some of these results are doubtful; see the notes after them."], "band_gap_eV": {"HSE06": 3.14, "DD-r²SCAN": 3.5, "HISS": 3.68, "r²SCAN": 2.61}, "level_above_valence_band_eV": {"HSE06": 1.56, "DD-r²SCAN": 1.59, "HISS": 1.79, "r²SCAN": 1.13}, "distance_between_the_minima_u½Å": {"HSE06": 0.85, "DD-r²SCAN": 0.85, "HISS": 0.85, "r²SCAN": 0.83}, "longest_move_of_an_atom_Å": {"HSE06": 0.13, "DD-r²SCAN": 0.13, "HISS": 0.13, "r²SCAN": 0.13}, "part_of_each_relaxation_energy_from_ions_beyond_the_cell_eV": 0.09, "states": [{"charge": 1, "net_spin_μB": 0, "structure_in_HSE06": "One C lies between the sites, with 1 C at 1.42 Å, 1 Be at 1.63 Å and 1 Si at 1.99 Å. One Be lies 0.47 Å from a 4-fold site of Si, with 3 C at 1.63 to 1.73 Å. One F lies 0.72 Å from a 4-fold site of C, with 2 Si at 1.79 Å.", "relaxation_energy_eV": {"HSE06": 0.44, "DD-r²SCAN": 0.45, "HISS": 0.5, "r²SCAN": 0.4}, "phonon_energy_meV": {"HSE06": 65, "DD-r²SCAN": 67, "HISS": 71, "r²SCAN": 63}, "Huang_Rhys_factor": {"HSE06": 6.1, "DD-r²SCAN": 6.2, "HISS": 6.6, "r²SCAN": 5.7}}, {"charge": 0, "net_spin_μB": 1, "structure_in_HSE06": "One C lies between the sites, with 1 C at 1.53 Å, 1 Be at 1.62 Å and 1 Si at 1.88 Å. One Be lies 0.43 Å from a 4-fold site of Si, with 3 C at 1.62 to 1.75 Å. One F lies 0.79 Å from a 4-fold site of C, with 2 Si at 1.76 to 1.77 Å.", "relaxation_energy_eV": {"HSE06": 0.45, "DD-r²SCAN": 0.47, "HISS": 0.51, "r²SCAN": 0.42}, "phonon_energy_meV": {"HSE06": 65, "DD-r²SCAN": 67, "HISS": 70, "r²SCAN": 64}, "Huang_Rhys_factor": {"HSE06": 6.3, "DD-r²SCAN": 6.4, "HISS": 6.8, "r²SCAN": 5.9}}], "electron_capture": {"reaction": "Be_Si–F_i(+1) + e⁻ → Be_Si–F_i(0)", "centre": "attractive", "energy_released_eV": {"HSE06": 1.58, "DD-r²SCAN": 1.91, "HISS": 1.89, "r²SCAN": 1.48}, "barrier_rests_on_an_extended_curve_in": "DD-r²SCAN and r²SCAN", "Marcus's_barrier_eV": {"HSE06": 0.72, "DD-r²SCAN": 1.14, "HISS": 0.94, "r²SCAN": 0.69}, "emitted_light_eV": {"HSE06": 1.13, "DD-r²SCAN": 1.44, "HISS": 1.38, "r²SCAN": 1.06}, "its_width_at_0_K_eV": {"HSE06": 0.43, "DD-r²SCAN": 0.45, "HISS": 0.47, "r²SCAN": 0.42}, "absorbed_light_that_frees_the_carrier_eV": {"HSE06": 2.02, "DD-r²SCAN": 2.36, "HISS": 2.39, "r²SCAN": 1.88}, "doubts_on_the_cross_section": "In HSE06 the capture releases over three times its relaxation energy, where one vibration gives far too little, and other routes usually take over. An attractive centre often captures much faster through its hydrogen-like states.", "direct_multiphonon_cross_section_at_300_K_cm²": {"HSE06": 2.4e-18, "DD-r²SCAN": 2.6e-20, "HISS": 1.8e-19, "r²SCAN": 4.6e-18}, "its_range_among_the_hybrids_in_decades": 2.0, "in_HSE06": {"coupling_eV_per_u½Å": 0.063, "coupling_taken_at": "Be_Si–F_i(0)", "Sommerfeld_factor_at_300_K": 9.5, "coefficient_at_300_K_cm³_per_s": 4.7e-11, "cross_section_cm²": {"150 K": 2.9e-18, "450 K": 3.6e-18}, "its_activation_energy_near_300_K_eV": 0.01}}, "hole_capture": {"reaction": "Be_Si–F_i(0) + h⁺ → Be_Si–F_i(+1)", "centre": "neutral", "energy_released_eV": {"HSE06": 1.56, "DD-r²SCAN": 1.59, "HISS": 1.79, "r²SCAN": 1.13}, "Marcus's_barrier_eV": {"HSE06": 0.7, "DD-r²SCAN": 0.7, "HISS": 0.81, "r²SCAN": 0.32}, "emitted_light_eV": {"HSE06": 1.12, "DD-r²SCAN": 1.14, "HISS": 1.29, "r²SCAN": 0.73}, "its_width_at_0_K_eV": {"HSE06": 0.42, "DD-r²SCAN": 0.43, "HISS": 0.46, "r²SCAN": 0.4}, "absorbed_light_that_frees_the_carrier_eV": {"HSE06": 2.01, "DD-r²SCAN": 2.06, "HISS": 2.3, "r²SCAN": 1.55}, "doubts_on_the_cross_section": "In HSE06 the capture releases over three times its relaxation energy, where one vibration gives far too little, and other routes usually take over.", "direct_multiphonon_cross_section_at_300_K_cm²": {"HSE06": 1.9e-19, "DD-r²SCAN": 1.5e-19, "HISS": 4.1e-20, "r²SCAN": 2.8e-17}, "its_range_among_the_hybrids_in_decades": 0.7, "in_HSE06": {"coupling_eV_per_u½Å": 0.042, "coupling_taken_at": "Be_Si–F_i(+1)", "Sommerfeld_factor_at_300_K": 1.0, "coefficient_at_300_K_cm³_per_s": 1.7e-12, "cross_section_cm²": {"150 K": 1.7e-19, "450 K": 3.5e-19}, "its_activation_energy_near_300_K_eV": 0.02}}, "agreement_between_methods": {"the_level_lies": {"in the gap's lower half": "HSE06, DD-r²SCAN, HISS and r²SCAN"}, "the_lower_barrier_on_the_curves_is": {"neither, within 0.05 eV or both too high": "HSE06", "the hole's": "DD-r²SCAN, HISS and r²SCAN"}, "the_electron's_capture_is": {"inverted": "HSE06, DD-r²SCAN, HISS and r²SCAN"}, "the_hole's_capture_is": {"inverted": "HSE06, DD-r²SCAN, HISS and r²SCAN"}, "range_of_λ_among_the_hybrids_as_percent_of_its_mean": 13}, "atoms_in_HSE06": {"orbital_that_takes_the_carrier": "By Löwdin's projections at x = 0.5 and one k-point, which can make like atoms differ, it has 57% on C1 (mostly p) and 6% on C2 (mostly p), and 4% on the half of the atoms that is furthest from the defect.", "bonds_and_near_distances_that_change_most_Å_from_+1_to_0": ["Si3–C1 1.990 → 1.883", "C2–C1 1.424 → 1.527", "C2–Si4 1.915 → 1.861", "C2–Si5 1.906 → 1.862", "C2–Si6 1.975 → 1.942", "Si1–F1 1.789 → 1.760"], "columns": "atom | place at x = 0, in Å from the defect's middle | move to x = 1, in Å | moments at x = 0 and 1, in μB | Bader charges likewise", "nearest_atoms": ["F1 | 0.50 -0.29 1.46 | 0.03 -0.01 0.06 | 0.00 0.00 | -0.97 -0.97", "C1 | -0.87 0.49 -0.33 | 0.03 -0.03 0.12 | 0.00 0.49 | -1.08 -1.40", "Be1 | 0.37 -0.20 -1.13 | -0.04 0.01 -0.01 | 0.00 0.03 | 1.65 1.65", "C2 | -1.68 0.94 -1.41 | 0.01 0.00 0.01 | 0.00 0.06 | -1.93 -2.17", "C3 | 1.64 0.88 -1.56 | 0.00 -0.01 -0.01 | 0.00 0.02 | -2.88 -2.91", "C4 | 0.04 -1.85 -1.56 | 0.01 -0.01 -0.02 | 0.00 0.03 | -2.87 -2.90", "Si1 | 1.78 0.92 1.73 | -0.01 0.00 -0.01 | 0.00 0.01 | 2.94 2.94", "Si2 | 0.08 -2.01 1.74 | -0.01 0.01 -0.01 | 0.00 0.01 | 2.93 2.94", "Si3 | -1.71 0.96 1.42 | 0.01 0.00 -0.02 | 0.00 0.04 | 2.77 2.80", "Si4 | -1.60 2.78 -0.87 | 0.01 -0.05 -0.01 | 0.00 0.04 | 2.86 2.87", "Si5 | -3.24 -0.02 -0.88 | 0.05 0.01 -0.01 | 0.00 0.04 | 2.86 2.87", "Si6 | -1.51 0.86 -3.37 | 0.01 0.00 0.05 | 0.00 0.02 | 2.81 2.81"]}, "curves_in_HSE06": {"columns": "x | Q in u½Å | the cell's energy in eV above its own minimum, of Be_Si–F_i(+1) | of Be_Si–F_i(0). Brackets mark a point that the curve leaves out, as one charge's electrons are changing their state there or before it, and a dash one that wasn't obtained.", "points": ["-2.48 | -2.10 | 2.624 | –", "-1.87 | -1.58 | 1.418 | (2.793)", "-1.25 | -1.06 | 0.614 | 1.820", "-0.62 | -0.53 | 0.147 | 0.947", "0.00 | 0.00 | 0.000 | 0.361", "0.25 | 0.21 | 0.023 | 0.204", "0.50 | 0.42 | 0.089 | 0.091", "0.75 | 0.63 | 0.199 | 0.023", "1.00 | 0.85 | 0.352 | 0.000", "1.62 | 1.37 | 0.907 | 0.142", "2.27 | 1.92 | 1.758 | 0.605", "2.92 | 2.47 | 2.886 | 1.406", "3.60 | 3.04 | 4.343 | 2.606"]}, "host_crystal": {"primitive_cell_Å": ["3.0779 0.0000 0.0000", "-1.5390 2.6655 0.0000", "0.0000 0.0000 10.0772"], "supercell_matrix": [[0, 4, 0], [2, -1, -1], [-5, -2, 0]], "nearest_image_Å": 12.3, "means_over_directions_in_r²SCAN": {"optical_permittivity": 6.64, "static_permittivity": 10.0, "mean_longitudinal_optical_phonon_meV": 121}, "masses_of_one_band_and_valley_in_HSE06": {"electron": {"density_of_states": 0.35, "harmonic_mean": 0.34}, "hole": {"density_of_states": 1.6, "harmonic_mean": 0.68}}}, "notes_on_the_results": {"notes_with_values_in_HSE06_unless_they_name_another_method": ["This Be_Si–F_i(0) lies 1.27 eV above the lowest that was found at that charge, and so is metastable. The level between the two charges' lowest states is at 0.29 eV from the valence band's edge."]}, "run_times": ["HSE06 relaxation and search for lower electronic states in our DFT code, 4 runs (161 atoms): 28 to 31 s each on one H100.", "HSE06 in our DFT code: both charges' relaxations, the points of both curves, and the searches for lower electronic states (161 atoms): 240 s on one H100.", "HSE06 relaxation of the perfect supercell, and band edges in the primitive cell, in our DFT code (160 atoms): 17 s on one H200.", "HSE06 electron–phonon couplings with the band edges in our DFT code (161 atoms): 143 s on one H100.", "DD-r²SCAN in our DFT code: both charges' relaxations, the points of both curves, and the searches for lower electronic states (161 atoms): 316 s on one H100.", "DD-r²SCAN relaxation of the perfect supercell, and band edges in the primitive cell, in our DFT code (160 atoms): 17 s on one H200.", "HISS in our DFT code: both charges' relaxations, the points of both curves, and the searches for lower electronic states (161 atoms): 324 s on one H100.", "HISS relaxation of the perfect supercell, and band edges in the primitive cell, in our DFT code (160 atoms): 24 s on one H200.", "r²SCAN in our DFT code: both charges' relaxations, the points of both curves, and the searches for lower electronic states (161 atoms): 1,509 s on 32 vCPUs (AMD EPYC 9755).", "r²SCAN relaxation of the perfect supercell, and band edges in the primitive cell, in our DFT code (160 atoms): 28 s on 32 vCPUs (AMD EPYC)."]}